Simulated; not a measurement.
{"material": "amorphous SiO₂/largely crystalline HfO₂ with an oxide layer of 75% Tb and 25% Ca", "family": "dipole layers between amorphous silica and largely crystalline hafnia", "design": {"dopant": "Tb", "codopant": "Ca", "share": 25}, "added_cations_1e14_per_cm2": {"Ca": 1.81, "Tb": 5.44}, "method": "Learned potentials made this structure. NEP89 quenched the two films, and PET-MAD relaxed them, and then, with every mass set to 25 u, melted the middle of the stack at 5000 K, held it at 3200 K for 4.5 ps, cooled it to 1400 K in 9 ps and then to 100 K, and relaxed it. r²SCAN in our DFT code at 500 eV (PAW, Γ point, dipole correction) then relaxed it for up to 12 steps, towards 0.12 eV/Å. Atoms tagged 0 stayed where the potentials put them, and those tagged 2 moved as one body. The undoped stacks' and crystalline oxides' values were calculated beforehand in our DFT code, with the same PAW files. A threshold shift is the vacuum step of a blank, which is the same stack with a layer of HfO₂, less this stack's. The learned potential is poor for open 4f shells, so it melted Y in place of Tb, and only the DFT relaxation tells the two apart. There Tb is trivalent, with its 4f electrons held in the core, so their levels are left out of the gap.", "check_against_measurements": "This method missed its check: for six elements, differences between mean shifts were 0.32 V off, where 0.25 was allowed and predicting no change gives 0.44. That supports a large change's direction, and not its size. The other quantities are unchecked. No measured shift was compared for Ca. No measured shift was compared for Tb.", "limits": "There is no silicon channel, gate metal or fixed charge, and the layer was put at the interface by hand. The potentials have no explicit long-range electrostatics. PET-MAD's energies favour large dipoles more than r²SCAN's do, so it probably exaggerates differences between layers. The slab's free faces can set its gap. The melt's height is fixed by an assumed volume for each oxide, which the added thickness mostly repeats.", "note": "This is one small glass. Its step scatters from glass to glass by 0.6 to 1.2 V, depending on the layer, so only the mean of many is a prediction. A state's shares are as our DFT code divides it among the atoms, and another division would give other shares.", "caution": "Some of these results are doubtful; see the notes after them.", "zero_of_the_shifts": "The blank only adds HfO₂ to HfO₂, which should shift nothing, yet its vacuum step lies 0.26 ± 0.05 V from that of the stack with no layer, for an unknown cause. So the zero of these shifts is unsure by about that much, and those from the blank were mostly more negative than the measured ones.", "threshold_shift_of_all_cells_V": {"mean": -0.544, "standard_error": 0.074, "cells": 127, "mean_from_the_stack_with_no_layer": -0.282}, "r2SCAN": {"vacuum_step_hafnia_less_silica_eV": -0.567, "slab_gap_eV": 4.035, "highest_filled_state_shares": {"Si": 0.0, "O": 0.96, "Hf": 0.04, "Tb": 0.0, "Ca": 0.0}, "lowest_empty_state_shares": {"Si": 0.1, "O": 0.62, "Hf": 0.02, "Tb": 0.22, "Ca": 0.04}, "threshold_shift_V": -1.455, "largest_force_left_eV_per_angstrom": 0.109, "dopants": {"Ca": {"effective_coordination_number": 4.96, "oxygen_bond_angstrom": 2.332, "share_of_its_oxygens_on_Si": 0.8, "share_of_its_oxygens_on_Hf": 0.2}, "Tb": {"effective_coordination_number": 5.01, "oxygen_bond_angstrom": 2.243, "share_of_its_oxygens_on_Si": 0.4, "share_of_its_oxygens_on_Hf": 0.5}}, "Si_O_Si_bridges": 42, "oxygens_on_one_Si": 12, "O_O_bonds": 0}, "structure_from_the_learned_potentials": {"cell_angstrom": [10.5, 10.5, 29.0], "elements": "Si O Si O Si O Si Si O O O Si O Si O O O Si O O O O Si O Si O O O O Si O O O O O O Si Si Si Si Si O O O O O Si O O O O O O O O O Si O O O Si Si O O O Si O Si O O Si Si O O Hf Hf O O Hf O Hf O O O O Hf Hf O Hf O Hf O O Hf O O O O O Hf O Hf O O O O Hf O O O O Hf O O Hf O O Hf Hf O O Hf O Hf Hf O Hf O O O Hf O O O Hf O O O O O O Hf Hf O Tb Tb O O Tb O O O O Ca O Ca O Tb Tb Tb O O O", "tags": "0101000011111101111111011001100100101110100001111000001000010100110100101212211221211221122211122111212111112212111122111222121212212212221212221111111111111111111", "positions_angstrom": [[3.743, 9.258, 7.301], [1.56, 3.934, 12.344], [0.996, 9.025, 6.46], [4.198, 0.982, 10.727], [5.669, 6.847, 7.468], [3.729, 0.395, 7.515], [1.188, 6.043, 6.14], [9.689, 3.949, 5.909], [7.214, 9.502, 12.526], [5.116, 2.439, 13.616], [8.992, 4.21, 12.374], [8.701, 1.303, 9.318], [1.339, 7.711, 10.399], [1.851, 4.321, 10.75], [6.398, 7.084, 8.893], [8.091, 6.614, 13.517], [9.579, 8.246, 16.316], [7.804, 5.383, 12.515], [0.46, 4.606, 9.922], [8.718, 0.151, 10.439], [6.468, 4.612, 13.046], [1.455, 6.538, 12.912], [3.985, 4.706, 6.262], [1.561, 0.321, 12.974], [1.659, 5.009, 13.608], [5.349, 4.508, 5.336], [6.988, 3.467, 7.17], [8.84, 2.684, 10.175], [5.247, 3.35, 11.054], [10.188, 5.199, 8.575], [9.614, 4.097, 7.536], [9.887, 9.416, 12.228], [8.946, 6.193, 8.859], [3.477, 3.138, 6.5], [2.784, 5.654, 10.876], [4.702, 2.614, 8.582], [8.493, 9.401, 16.717], [8.396, 9.397, 11.463], [4.223, 2.456, 10.128], [4.295, 1.884, 7.198], [8.852, 2.692, 11.789], [2.595, 9.152, 6.152], [4.532, 5.652, 7.512], [8.241, 4.316, 5.204], [0.747, 9.041, 8.071], [2.711, 3.119, 10.137], [2.313, 7.061, 11.548], [8.277, 8.167, 10.435], [9.725, 6.48, 18.228], [8.18, 1.117, 6.166], [0.695, 7.567, 5.793], [9.844, 1.242, 8.175], [0.072, 10.287, 5.972], [0.232, 5.026, 5.323], [1.283, 10.247, 10.436], [2.716, 5.594, 5.737], [6.854, 4.629, 6.018], [5.634, 1.477, 6.385], [7.288, 1.22, 8.576], [7.375, 2.226, 12.389], [9.772, 1.103, 6.524], [0.426, 0.128, 11.846], [5.046, 8.304, 6.965], [3.22, 8.6, 8.694], [7.44, 5.809, 10.993], [7.746, 6.808, 9.764], [6.85, 6.189, 6.528], [1.682, 8.938, 9.393], [0.929, 5.877, 7.752], [10.278, 2.436, 5.725], [5.961, 3.176, 12.482], [7.044, 1.832, 7.08], [6.962, 1.048, 19.61], [3.053, 3.012, 21.784], [5.423, 1.398, 18.34], [1.804, 6.503, 23.37], [5.907, 4.758, 23.794], [7.216, 9.272, 17.744], [2.81, 10.01, 19.602], [0.658, 4.754, 23.796], [1.805, 3.006, 23.37], [1.712, 8.2, 19.501], [8.302, 3.005, 21.784], [9.376, 10.224, 17.862], [1.956, 8.118, 15.996], [9.716, 8.254, 22.266], [7.054, 3.006, 23.37], [2.704, 1.501, 15.277], [2.791, 2.98, 19.638], [0.66, 8.254, 23.79], [4.467, 8.258, 22.266], [5.582, 10.007, 21.98], [4.239, 4.723, 20.07], [5.578, 4.784, 18.418], [9.46, 3.109, 18.202], [0.66, 1.256, 23.793], [8.301, 6.509, 21.783], [9.48, 1.201, 20.043], [4.997, 8.066, 16.123], [5.571, 8.144, 18.453], [3.101, 4.759, 23.742], [8.201, 6.548, 19.646], [0.33, 6.502, 21.98], [4.197, 1.279, 20.078], [4.19, 8.265, 20.128], [6.656, 3.039, 18.113], [8.231, 9.902, 19.686], [9.444, 8.298, 20.131], [0.332, 3.006, 21.98], [3.051, 10.005, 21.782], [1.631, 10.086, 17.791], [9.717, 4.754, 22.267], [4.361, 9.973, 18.168], [7.053, 4.757, 19.897], [0.242, 1.394, 18.106], [1.718, 6.188, 17.782], [8.352, 1.259, 23.742], [1.803, 10.004, 23.367], [0.758, 8.092, 17.635], [1.688, 1.236, 19.726], [5.03, 4.871, 16.424], [9.717, 1.256, 22.266], [5.909, 1.256, 23.795], [7.053, 6.507, 23.369], [8.072, 2.956, 19.642], [3.102, 8.256, 23.74], [2.832, 6.488, 19.71], [3.101, 1.258, 23.735], [6.898, 8.272, 19.987], [8.348, 4.757, 23.738], [4.467, 4.757, 22.267], [1.683, 4.771, 19.984], [8.352, 8.257, 23.742], [8.301, 10.008, 21.784], [0.248, 4.736, 18.558], [5.581, 3.006, 21.981], [3.052, 6.506, 21.783], [5.91, 8.259, 23.793], [4.114, 2.964, 18.078], [0.328, 10.005, 21.98], [4.231, 6.558, 18.269], [4.469, 1.256, 22.264], [7.055, 10.006, 23.371], [5.58, 6.508, 21.979], [4.225, 3.033, 15.61], [3.468, 6.415, 16.183], [1.464, 3.114, 18.009], [10.397, 1.444, 16.118], [0.853, 2.104, 14.478], [4.852, 9.864, 14.072], [7.783, 9.729, 15.298], [0.422, 4.736, 14.586], [3.024, 4.875, 14.465], [6.611, 0.885, 14.36], [3.402, 8.123, 11.996], [10.132, 7.009, 14.481], [6.77, 6.492, 18.124], [6.386, 8.298, 14.336], [3.63, 10.244, 12.333], [3.528, 10.025, 16.045], [9.505, 4.758, 20.171], [5.331, 1.177, 16.306], [10.064, 1.627, 12.246]]}, "structure_after_r2SCAN": {"cell_angstrom": [10.5, 10.5, 29.0], "elements": "Si O Si O Si O Si Si O O O Si O Si O O O Si O O O O Si O Si O O O O Si O O O O O O Si Si Si Si Si O O O O O Si O O O O O O O O O Si O O O Si Si O O O Si O Si O O Si Si O O Hf Hf O O Hf O Hf O O O O Hf Hf O Hf O Hf O O Hf O O O O O Hf O Hf O O O O Hf O O O O Hf O O Hf O O Hf Hf O O Hf O Hf Hf O Hf O O O Hf O O O Hf O O O O O O Hf Hf O Tb Tb O O Tb O O O O Ca O Ca O Tb Tb Tb O O O", "tags": "0101000011111101111111011001100100101110100001111000001000010100110100101212211221211221122211122111212111112212111122111222121212212212221212221111111111111111111", "positions_angstrom": [[3.743, 9.258, 7.301], [1.533, 3.997, 12.285], [0.996, 9.025, 6.46], [4.23, 0.994, 10.728], [5.669, 6.847, 7.468], [3.729, 0.395, 7.515], [1.188, 6.043, 6.14], [9.689, 3.949, 5.909], [7.284, 9.512, 12.405], [5.31, 2.238, 13.456], [9.147, 4.185, 12.286], [8.707, 1.318, 9.294], [1.39, 7.728, 10.417], [1.893, 4.362, 10.706], [6.398, 7.084, 8.893], [8.29, 6.583, 13.351], [10.0, 8.166, 16.204], [7.942, 5.314, 12.439], [0.487, 4.615, 9.895], [8.776, 0.153, 10.384], [6.631, 4.521, 13.005], [1.798, 6.565, 12.883], [3.985, 4.706, 6.262], [1.597, 0.129, 12.813], [1.71, 5.026, 13.58], [5.349, 4.508, 5.336], [6.988, 3.467, 7.17], [8.908, 2.709, 10.097], [5.349, 3.343, 11.006], [10.188, 5.199, 8.575], [9.614, 4.097, 7.536], [9.939, 9.35, 12.111], [8.946, 6.193, 8.859], [3.477, 3.138, 6.5], [2.869, 5.668, 10.754], [4.702, 2.614, 8.582], [8.873, 9.308, 16.44], [8.455, 9.379, 11.357], [4.261, 2.463, 10.137], [4.295, 1.884, 7.198], [9.007, 2.679, 11.702], [2.595, 9.152, 6.152], [4.532, 5.652, 7.512], [8.241, 4.316, 5.204], [0.747, 9.041, 8.071], [2.753, 3.127, 10.158], [2.506, 7.098, 11.459], [8.3, 8.156, 10.347], [10.222, 6.141, 17.866], [8.18, 1.117, 6.166], [0.695, 7.567, 5.793], [9.844, 1.242, 8.175], [0.072, 10.287, 5.972], [0.232, 5.026, 5.323], [1.255, 10.281, 10.275], [2.716, 5.594, 5.737], [6.854, 4.629, 6.018], [5.634, 1.477, 6.385], [7.288, 1.22, 8.576], [7.547, 2.179, 12.274], [9.772, 1.103, 6.524], [0.464, 0.067, 11.694], [5.046, 8.304, 6.965], [3.22, 8.6, 8.694], [7.465, 5.762, 10.953], [7.742, 6.786, 9.746], [6.85, 6.189, 6.528], [1.7, 8.934, 9.377], [0.929, 5.877, 7.752], [10.278, 2.436, 5.725], [6.123, 3.098, 12.396], [7.044, 1.832, 7.08], [7.465, 0.788, 19.37], [3.609, 2.706, 21.434], [5.944, 1.07, 18.061], [2.36, 6.198, 23.02], [6.463, 4.452, 23.444], [7.57, 9.102, 17.427], [3.274, 9.703, 19.321], [1.214, 4.448, 23.447], [2.361, 2.7, 23.02], [2.25, 7.861, 19.215], [8.858, 2.699, 21.434], [9.6, 10.294, 17.521], [2.363, 7.856, 15.781], [10.272, 7.948, 21.916], [7.61, 2.7, 23.021], [3.146, 1.014, 14.682], [3.316, 2.684, 19.332], [1.216, 7.948, 23.44], [5.023, 7.952, 21.916], [6.138, 9.702, 21.631], [4.779, 4.415, 19.733], [6.101, 4.472, 18.055], [9.985, 2.817, 17.866], [1.216, 0.95, 23.443], [8.857, 6.203, 21.434], [10.021, 0.92, 19.738], [5.374, 7.782, 15.924], [6.037, 7.834, 18.133], [3.657, 4.454, 23.392], [8.708, 6.248, 19.281], [0.886, 6.196, 21.631], [4.718, 0.974, 19.762], [4.722, 7.941, 19.796], [7.18, 2.713, 17.78], [8.704, 9.638, 19.368], [10.007, 8.054, 19.661], [0.888, 2.7, 21.63], [3.607, 9.699, 21.432], [1.962, 9.774, 17.588], [10.273, 4.448, 21.917], [4.782, 9.675, 17.896], [7.579, 4.468, 19.527], [0.748, 1.096, 17.819], [2.219, 5.865, 17.507], [8.908, 0.954, 23.392], [2.359, 9.698, 23.017], [1.173, 7.725, 17.437], [2.212, 0.974, 19.421], [5.443, 4.544, 16.076], [10.273, 0.951, 21.916], [6.465, 0.95, 23.446], [7.609, 6.201, 23.019], [8.601, 2.659, 19.306], [3.658, 7.95, 23.391], [3.356, 6.142, 19.395], [3.657, 0.952, 23.385], [7.439, 7.957, 19.631], [8.904, 4.451, 23.389], [5.023, 4.452, 21.917], [2.196, 4.432, 19.654], [8.908, 7.951, 23.392], [8.857, 9.702, 21.435], [0.768, 4.41, 18.2], [6.137, 2.701, 21.632], [3.608, 6.201, 21.434], [6.466, 7.953, 23.443], [4.654, 2.656, 17.803], [0.884, 9.699, 21.63], [4.734, 6.217, 17.947], [5.025, 0.95, 21.915], [7.611, 9.701, 23.021], [6.136, 6.202, 21.629], [4.436, 2.698, 15.5], [3.844, 6.103, 15.916], [2.036, 2.811, 17.6], [10.968, 1.166, 15.824], [1.286, 1.914, 14.165], [5.155, 9.608, 13.964], [8.211, 9.533, 14.984], [0.444, 5.104, 14.523], [3.008, 4.477, 14.406], [6.889, 0.688, 14.114], [3.578, 8.207, 11.809], [10.373, 7.271, 14.16], [7.272, 6.206, 17.758], [6.698, 8.1, 14.169], [3.794, 10.328, 12.459], [3.869, 9.656, 15.829], [10.035, 4.458, 19.819], [5.685, 0.914, 16.048], [10.215, 1.596, 12.099]]}, "notes_on_the_results": {"known_limit": "Where our DFT code holds a lanthanide's 4f shell in the core, it uses pslibrary's PAW files with an added f projector. That projector was set by agreement with VASP, so a repeat in VASP isn't wholly independent. "}, "run_times": ["melt and quench of 2 cells with the learned potential PET-MAD, 64 runs (163 atoms): 2,043 to 5,479 s each on 4 vCPUs (AMD EPYC, Intel Xeon).", "r²SCAN relaxation in our DFT code, 127 runs (163 atoms): 131 to 1,026 s each on 16 vCPUs (AMD EPYC, Intel Xeon).", "HSE06 single point in our DFT code, 4 runs (163 atoms): 568 to 912 s each on 16 vCPUs (AMD EPYC, Intel Xeon)."]}